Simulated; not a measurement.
{"formula": "SrSe", "space_group": "Fm-3m", "property": "the band gap in LAK, TASK, mTASK or HLE17, semilocal stand-ins for a hybrid", "method": {"name": "a meta-GGA made for gaps, starting from the crystal as relaxed in r²SCAN+rVV10", "program": "VASP 6.6.1", "settings": {"functional": "mTASK"}, "run_in": "mTASK", "in_general": "Each meta-GGA is self-consistent on the ground state's structure and magnetic order, without spin–orbit coupling. In our tests against measured gaps, mean errors for s–p semiconductors and wide-gap insulators were: TASK +0.1 and −0.5 eV, mTASK +0.4 and +0.5, LAK −0.2 and −2.4, HLE17 −0.3 and −1.7, and r²SCAN −0.6 and −2.5. All were low for oxides with empty d shells, and TASK averaged −0.7 in oxides and fluorides. VASP gives the levels, and our own scripts find the band edges. Any check in GPAW calls Libxc through a wrapper of our own for LAK and HLE17, and makes some of its PAW files afresh."}, "values": {"band_gap_in_mTASK_in_eV": 4.18, "excess_of_the_least_direct_gap_over_the_band_gap_in_mTASK_in_eV": 0.58}, "structure": {"cell": {"a": 6.242}, "sites": [["Sr", "4a", 0, 0, 0], ["Se", "4b", 0.5, 0.5, 0.5]], "relaxed_in": "r²SCAN+rVV10", "starting_structure": "a measured one from the Crystallography Open Database"}, "notes_on_the_results": {"notes": ["Band gap in mTASK, by VASP, on the structure that r²SCAN+rVV10 gave: 4.18 eV, indirect, from Γ to X. The least direct gap is 4.76 eV, at X.", "Band gap in r²SCAN+rVV10 itself, by our DFT code in the ground state: 2.59 eV, indirect, from Γ to X."]}, "run_times": {"this_calculation": ["VASP, mTASK ground state and band-edge search (2 atoms, 5×5×5 k-mesh): 22 s on 16 vCPUs (AMD EPYC)."]}}